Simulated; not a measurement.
{"formula": "BaCa2YPt", "space_group": "P4/mmm", "property": "orbital make-up of the electronic states", "method": {"name": "r²SCAN, with Löwdin's projections of the states", "program": "our DFT code", "known_error": "In our tests on 61 crystals, our DFT code and VASP agreed within 0.05 eV on a centre and 1 point on a share nine times in ten, but another choice of orbitals often changes a share by 10 to 60% of itself, and typically moves a centre by 0.1 eV, or by 0.3 for an early metal's d and 0.7 for a metal's p."}, "notes": ["Our DFT code projects the states on free atoms' orbitals, made orthogonal by Löwdin's method, and our own script averages over energy, so counts and shares are approximate.", "The values leave out spin–orbit coupling."], "caution": "The crystal's structure or ground state is in some doubt; see the notes after the results.", "values": {"filled_shells": null, "shares_at_the_fermi_level_percent": null}, "structure": {"cell": {"a": 5.826, "c": 5.47}, "sites": [["Ba", "1a", 0, 0, 0], ["Ca", "2e", 0, 0.5, 0.5], ["Y", "1c", 0.5, 0.5, 0], ["Pt", "1d", 0.5, 0.5, 0.5]], "relaxed_in": "r²SCAN", "starting_structure": "a calculated one from the Alexandria database"}, "ground_state": {"method": "r²SCAN", "program": "our DFT code", "energy_above_hull_meV_per_atom": 78, "magnetic_order": "ferromagnetic"}, "notes_on_the_results": {"notes": ["A run for this analysis departs from the ground state's: a moment differs by 0.23 μB. So one of the two isn't converged, or they are in different states. For that reason its figures, which follow, don't count as the crystal's values. Filled states per atom, of the shells that this analysis covers, with their centre, and in brackets their mean energies around the 10% and the 90% mark: Ba 5p, 6.0 electrons at −14.50 eV (−14.55 to −14.45); Y 4d, 2.2 electrons at −1.51 eV (−4.13 to −0.18); Pt 5d, 9.3 electrons at −3.47 eV (−3.83 to −3.15). Energies are from the Fermi level, and states are counted down to −12 eV, or −17 for Ba 5p and Y 4d. A shell may have gaps between its marks, and a little weight in a distant band can pull either one far out. The d shell of Y is wide enough to take in part of its neighbours' states, so its count can be too high.", "A run for this analysis departs from the ground state's: a moment differs by 0.23 μB. So one of the two isn't converged, or they are in different states. For that reason its figures, which follow, don't count as the crystal's values. States at the Fermi level, per eV and per atom of each element: Ba 5d 1.316, Ca 3d 0.354, Y 4d 0.684 and Pt 5d 0.095. So the states there are 37% Ba 5d, 20% Ca 3d, 19% Y 4d, 3% Pt 5d and 20% in other orbitals. The d shells of Ba, Ca and Y are wide enough to take in part of their neighbours' states, so their shares can be too high. All the states, of both spins, per eV and atom: 0.702 at the Fermi level. Below it they average 0.818 over 0.3 eV and 0.653 over 1.5 eV, and above it 0.743 and 1.181. Within 1.5 eV of the Fermi level, and averaged over about 0.1 eV, that density is highest (1.71) at +0.75 eV. It is lowest (0.35) at −1.40 eV.", "The remaining notes are on the crystal's structure and ground state.", "DFT often gives a metal weak moments that the real one lacks, so this one's may not be real."]}, "run_times": {"this_property": ["Our DFT code, r²SCAN single point with density of states, 8 runs (5 atoms, 1,452-point k-mesh for the density of states, spin-polarised): from 19 s (252 k-points) to 55 s (810 k-points) on 16 vCPUs, summing to 5.1 min.", "Of these, the runs added for the analysis of the shells (methods run: r²SCAN) used 38 vCPU-minutes.", "Of these, the runs added for the analysis of the Fermi level (methods run: r²SCAN) used 44 vCPU-minutes.", "A calculation may also rest on runs that weren't added for it."]}}